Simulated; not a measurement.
{"series": "A free film of a compound in the phase antipolar orthorhombic (Pbca) with (210) faces, 8 layers of cations thick, at its crystal's own lattice, with 3 × (H2O taken up) on each face of the cell", "what_changes": "the compound", "about": "These values are gathered from the members' own records, and the series may have further members that aren't given here. A pair of members is compared in the methods that have both. The methods disagree on it if two put it in opposite orders, each by more than any stated margin, and it's otherwise too close to tell if one is within that margin. Signs are counted likewise. A percentage is null where the mean size is within the margin. Agreement between methods doesn't show that they're right.", "quantities": [{"quantity": "the mean surface energy of its two faces, against free H2O at 0 K, in J/m²", "methods_and_checks": ["Single points, in VASP unless another code is named, on r²SCAN+rVV10 structures that the learned potential PET-MAD searched, at 0 K with static nuclei. One-shot HSE06 is HSE06's energy and levels on r²SCAN+rVV10's orbitals, without self-consistency. r²SCAN+rVV10's adsorption energies of water, with no vibrations, against 10 heats measured on oxides' powders: 39% off on average (our mark is 25%), and 10 are too large in size; the changes between them are 59% off (mark 50%), and 26 of 33 go the right way. This missed our marks. r²SCAN+rVV10's adsorption energies of water and ammonia, with no vibrations, against 6 from thermal desorption off single faces of TiO2 and MgO: 24% off on average (our mark is 25%), and 5 are too large in size; the changes between them are 40% off (mark 50%), and 6 of 6 go the right way. This met our marks. r²SCAN+rVV10's surface energies with water, against 7 measured on powders: 62% off on average (our mark is 25%), and 0 are too large in size; the changes between them are 92% off (mark 50%), and 13 of 17 go the right way. This missed our marks. A search with twice the effort, from another seed, found a lower form, by over 0.02 J/m², in 3 of 34 films with an ending or moved ions that keep their phase. The largest gain was 0.09 J/m², or 8% of their mean surface energy. The records give the forms so found, but a film with no such start may have missed as much."], "members": [{"member": "HfO2", "r²SCAN+rVV10": 0.685, "r²SCAN": 0.513, "PBEsol": 0.475, "LDA": 0.467, "one-shot HSE06": 0.466}, {"member": "ZrO2", "r²SCAN+rVV10": 0.629, "r²SCAN": 0.472, "PBEsol": 0.437, "LDA": 0.434, "one-shot HSE06": 0.43}, {"member": "Hf0.5Zr0.5O2", "r²SCAN+rVV10": 0.656, "r²SCAN": 0.492, "PBEsol": 0.456, "LDA": 0.449, "one-shot HSE06": 0.448}], "agreement": {"margin": 0.02, "all methods": {"on_each_member's_sign": {"agree": 3, "disagree": 0}, "on_each_pair's_order": {"agree": 1, "disagree": 0, "too_close_to_tell": 2}}, "r²SCAN against r²SCAN+rVV10": {"on_each_member's_sign": {"agree": 3, "disagree": 0}, "on_each_pair's_order": {"agree": 2, "disagree": 0, "too_close_to_tell": 1}, "mean_difference": -0.164, "mean_absolute_difference_as_percent_of_the_mean_size": 25.0, "mean_absolute_difference_in_changes_between_members_as_percent_of_their_mean_size": 26.8}, "PBEsol against r²SCAN+rVV10": {"on_each_member's_sign": {"agree": 3, "disagree": 0}, "on_each_pair's_order": {"agree": 1, "disagree": 0, "too_close_to_tell": 2}, "mean_difference": -0.201, "mean_absolute_difference_as_percent_of_the_mean_size": 30.6, "mean_absolute_difference_in_changes_between_members_as_percent_of_their_mean_size": 32.1}, "LDA against r²SCAN+rVV10": {"on_each_member's_sign": {"agree": 3, "disagree": 0}, "on_each_pair's_order": {"agree": 1, "disagree": 0, "too_close_to_tell": 2}, "mean_difference": -0.207, "mean_absolute_difference_as_percent_of_the_mean_size": 31.5, "mean_absolute_difference_in_changes_between_members_as_percent_of_their_mean_size": 41.1}, "one-shot HSE06 against r²SCAN+rVV10": {"on_each_member's_sign": {"agree": 3, "disagree": 0}, "on_each_pair's_order": {"agree": 1, "disagree": 0, "too_close_to_tell": 2}, "mean_difference": -0.209, "mean_absolute_difference_as_percent_of_the_mean_size": 31.8, "mean_absolute_difference_in_changes_between_members_as_percent_of_their_mean_size": 35.7}}}, {"quantity": "the film's energy over the compound's usual crystal, against free H2O at 0 K, in meV per cation", "methods_and_checks": ["Single points, in VASP unless another code is named, on r²SCAN+rVV10 structures that the learned potential PET-MAD searched, at 0 K with static nuclei. One-shot HSE06 is HSE06's energy and levels on r²SCAN+rVV10's orbitals, without self-consistency. r²SCAN+rVV10's adsorption energies of water, with no vibrations, against 10 heats measured on oxides' powders: 39% off on average (our mark is 25%), and 10 are too large in size; the changes between them are 59% off (mark 50%), and 26 of 33 go the right way. This missed our marks. r²SCAN+rVV10's adsorption energies of water and ammonia, with no vibrations, against 6 from thermal desorption off single faces of TiO2 and MgO: 24% off on average (our mark is 25%), and 5 are too large in size; the changes between them are 40% off (mark 50%), and 6 of 6 go the right way. This met our marks. r²SCAN+rVV10's surface energies with water, against 7 measured on powders: 62% off on average (our mark is 25%), and 0 are too large in size; the changes between them are 92% off (mark 50%), and 13 of 17 go the right way. This missed our marks. A search with twice the effort, from another seed, found a lower form, by over 0.02 J/m², in 3 of 34 films with an ending or moved ions that keep their phase. The largest gain was 0.09 J/m², or 8% of their mean surface energy. The records give the forms so found, but a film with no such start may have missed as much."], "members": [{"member": "HfO2", "r²SCAN+rVV10": 218.3, "r²SCAN": 189.7, "PBEsol": 177.2, "LDA": 161.4, "one-shot HSE06": 189.3}, {"member": "ZrO2", "r²SCAN+rVV10": 202.9, "r²SCAN": 176.2, "PBEsol": 167.4, "LDA": 151.7, "one-shot HSE06": 178.9}, {"member": "Hf0.5Zr0.5O2", "r²SCAN+rVV10": 209.9, "r²SCAN": 182.1, "PBEsol": 171.7, "LDA": 155.9, "one-shot HSE06": 183.5}], "agreement": {"margin": 3.0, "all methods": {"on_each_member's_sign": {"agree": 3, "disagree": 0}, "on_each_pair's_order": {"agree": 3, "disagree": 0}}, "r²SCAN against r²SCAN+rVV10": {"on_each_member's_sign": {"agree": 3, "disagree": 0}, "on_each_pair's_order": {"agree": 3, "disagree": 0}, "mean_difference": -27.7, "mean_absolute_difference_as_percent_of_the_mean_size": 13.2, "mean_absolute_difference_in_changes_between_members_as_percent_of_their_mean_size": 12.3}, "PBEsol against r²SCAN+rVV10": {"on_each_member's_sign": {"agree": 3, "disagree": 0}, "on_each_pair's_order": {"agree": 3, "disagree": 0}, "mean_difference": -38.3, "mean_absolute_difference_as_percent_of_the_mean_size": 18.2, "mean_absolute_difference_in_changes_between_members_as_percent_of_their_mean_size": 36.4}, "LDA against r²SCAN+rVV10": {"on_each_member's_sign": {"agree": 3, "disagree": 0}, "on_each_pair's_order": {"agree": 3, "disagree": 0}, "mean_difference": -54.0, "mean_absolute_difference_as_percent_of_the_mean_size": 25.7, "mean_absolute_difference_in_changes_between_members_as_percent_of_their_mean_size": 37.0}, "one-shot HSE06 against r²SCAN+rVV10": {"on_each_member's_sign": {"agree": 3, "disagree": 0}, "on_each_pair's_order": {"agree": 3, "disagree": 0}, "mean_difference": -26.5, "mean_absolute_difference_as_percent_of_the_mean_size": 12.6, "mean_absolute_difference_in_changes_between_members_as_percent_of_their_mean_size": 32.5}}}, {"quantity": "the film's gap, in eV", "methods_and_checks": ["Single points, in VASP unless another code is named, on r²SCAN+rVV10 structures that the learned potential PET-MAD searched, at 0 K with static nuclei. One-shot HSE06 is HSE06's energy and levels on r²SCAN+rVV10's orbitals, without self-consistency. The crystals' ionisation energies in HSE06, one-shot or self-consistent, against 9 from photoemission on oxides and GaN: 7% off on average (our mark is 10%), and 3 are too large in size; the changes between them are 71% off (mark 50%), and 24 of 27 go the right way. This missed our marks. A search with twice the effort, from another seed, found a lower form, by over 0.02 J/m², in 3 of 34 films with an ending or moved ions that keep their phase. The largest gain was 0.09 J/m², or 8% of their mean surface energy. The records give the forms so found, but a film with no such start may have missed as much. With hydrogen on the faces, the levels depend on which of several nearly tied arrangements is lowest. In 33 of our first 94 watered films with several forms, those within 0.1 eV of each other differed by over 0.5 eV in the vacuum's step, and by up to 1.9 eV, or 30% of an ionisation energy. One-shot gaps are wider than self-consistent ones by 10% in TiO2, 32% in CeO2, and within 5% of them in our other compounds that had both."], "members": [{"member": "HfO2", "r²SCAN+rVV10": 4.51, "one-shot HSE06": 5.76}, {"member": "ZrO2", "r²SCAN+rVV10": 4.1, "one-shot HSE06": 5.33}, {"member": "Hf0.5Zr0.5O2", "r²SCAN+rVV10": 4.07, "one-shot HSE06": 5.32}], "agreement": {"margin": 0.05, "one-shot HSE06 against r²SCAN+rVV10": {"on_each_member's_sign": {"agree": 3, "disagree": 0}, "on_each_pair's_order": {"agree": 2, "disagree": 0, "too_close_to_tell": 1}, "mean_difference": 1.24, "mean_absolute_difference_as_percent_of_the_mean_size": 29.4, "mean_absolute_difference_in_changes_between_members_as_percent_of_their_mean_size": 4.5}}}, {"quantity": "the crystal's ionisation energy through the film's faces, as their mean, in eV", "methods_and_checks": ["Single points, in VASP unless another code is named, on r²SCAN+rVV10 structures that the learned potential PET-MAD searched, at 0 K with static nuclei. One-shot HSE06 is HSE06's energy and levels on r²SCAN+rVV10's orbitals, without self-consistency. The crystals' ionisation energies in HSE06, one-shot or self-consistent, against 9 from photoemission on oxides and GaN: 7% off on average (our mark is 10%), and 3 are too large in size; the changes between them are 71% off (mark 50%), and 24 of 27 go the right way. This missed our marks. A search with twice the effort, from another seed, found a lower form, by over 0.02 J/m², in 3 of 34 films with an ending or moved ions that keep their phase. The largest gain was 0.09 J/m², or 8% of their mean surface energy. The records give the forms so found, but a film with no such start may have missed as much. With hydrogen on the faces, the levels depend on which of several nearly tied arrangements is lowest. In 33 of our first 94 watered films with several forms, those within 0.1 eV of each other differed by over 0.5 eV in the vacuum's step, and by up to 1.9 eV, or 30% of an ionisation energy. One-shot gaps are wider than self-consistent ones by 10% in TiO2, 32% in CeO2, and within 5% of them in our other compounds that had both."], "members": [{"member": "HfO2", "r²SCAN+rVV10": 6.76, "one-shot HSE06": 7.51}, {"member": "ZrO2", "r²SCAN+rVV10": 6.61, "one-shot HSE06": 7.36}, {"member": "Hf0.5Zr0.5O2", "r²SCAN+rVV10": 6.67, "one-shot HSE06": 7.42}], "agreement": {"margin": 0.05, "one-shot HSE06 against r²SCAN+rVV10": {"on_each_member's_sign": {"agree": 3, "disagree": 0}, "on_each_pair's_order": {"agree": 3, "disagree": 0}, "mean_difference": 0.75, "mean_absolute_difference_as_percent_of_the_mean_size": 11.2, "mean_absolute_difference_in_changes_between_members_as_percent_of_their_mean_size": 0.0}}}, {"quantity": "the energy of the change from the bare film, against free H2O at 0 K, in eV for each (H2O taken up)", "methods_and_checks": ["Single points, in VASP unless another code is named, on r²SCAN+rVV10 structures that the learned potential PET-MAD searched, at 0 K with static nuclei. One-shot HSE06 is HSE06's energy and levels on r²SCAN+rVV10's orbitals, without self-consistency. r²SCAN+rVV10's adsorption energies of water, with no vibrations, against 10 heats measured on oxides' powders: 39% off on average (our mark is 25%), and 10 are too large in size; the changes between them are 59% off (mark 50%), and 26 of 33 go the right way. This missed our marks. r²SCAN+rVV10's adsorption energies of water and ammonia, with no vibrations, against 6 from thermal desorption off single faces of TiO2 and MgO: 24% off on average (our mark is 25%), and 5 are too large in size; the changes between them are 40% off (mark 50%), and 6 of 6 go the right way. This met our marks. r²SCAN+rVV10's surface energies with water, against 7 measured on powders: 62% off on average (our mark is 25%), and 0 are too large in size; the changes between them are 92% off (mark 50%), and 13 of 17 go the right way. This missed our marks. A search with twice the effort, from another seed, found a lower form, by over 0.02 J/m², in 3 of 34 films with an ending or moved ions that keep their phase. The largest gain was 0.09 J/m², or 8% of their mean surface energy. The records give the forms so found, but a film with no such start may have missed as much."], "members": [{"member": "HfO2", "r²SCAN+rVV10": -2.084, "r²SCAN": -1.955, "PBEsol": -1.798, "LDA": -2.107, "one-shot HSE06": -1.792}, {"member": "ZrO2", "r²SCAN+rVV10": -1.914, "r²SCAN": -1.791, "PBEsol": -1.643, "LDA": -1.956, "one-shot HSE06": -1.658}, {"member": "Hf0.5Zr0.5O2", "r²SCAN+rVV10": -1.998, "r²SCAN": -1.872, "PBEsol": -1.72, "LDA": -2.03, "one-shot HSE06": -1.724}], "agreement": {"margin": 0.03, "all methods": {"on_each_member's_sign": {"agree": 3, "disagree": 0}, "on_each_pair's_order": {"agree": 3, "disagree": 0}}, "r²SCAN against r²SCAN+rVV10": {"on_each_member's_sign": {"agree": 3, "disagree": 0}, "on_each_pair's_order": {"agree": 3, "disagree": 0}, "mean_difference": 0.126, "mean_absolute_difference_as_percent_of_the_mean_size": 6.3, "mean_absolute_difference_in_changes_between_members_as_percent_of_their_mean_size": 3.5}, "PBEsol against r²SCAN+rVV10": {"on_each_member's_sign": {"agree": 3, "disagree": 0}, "on_each_pair's_order": {"agree": 3, "disagree": 0}, "mean_difference": 0.278, "mean_absolute_difference_as_percent_of_the_mean_size": 13.9, "mean_absolute_difference_in_changes_between_members_as_percent_of_their_mean_size": 8.8}, "LDA against r²SCAN+rVV10": {"on_each_member's_sign": {"agree": 3, "disagree": 0}, "on_each_pair's_order": {"agree": 3, "disagree": 0}, "mean_difference": -0.0323, "mean_absolute_difference_as_percent_of_the_mean_size": 1.6, "mean_absolute_difference_in_changes_between_members_as_percent_of_their_mean_size": 11.2}, "one-shot HSE06 against r²SCAN+rVV10": {"on_each_member's_sign": {"agree": 3, "disagree": 0}, "on_each_pair's_order": {"agree": 3, "disagree": 0}, "mean_difference": 0.274, "mean_absolute_difference_as_percent_of_the_mean_size": 13.7, "mean_absolute_difference_in_changes_between_members_as_percent_of_their_mean_size": 21.2}}}, {"quantity": "the mean surface stress, in N/m", "methods_and_checks": ["Single points, in VASP unless another code is named, on r²SCAN+rVV10 structures that the learned potential PET-MAD searched, at 0 K with static nuclei. One-shot HSE06 is HSE06's energy and levels on r²SCAN+rVV10's orbitals, without self-consistency. It hasn't been checked against measurements. A search with twice the effort, from another seed, found a lower form, by over 0.02 J/m², in 3 of 34 films with an ending or moved ions that keep their phase. The largest gain was 0.09 J/m², or 8% of their mean surface energy. The records give the forms so found, but a film with no such start may have missed as much."], "members": [{"member": "HfO2", "r²SCAN+rVV10": -0.41}, {"member": "ZrO2", "r²SCAN+rVV10": -0.31}, {"member": "Hf0.5Zr0.5O2", "r²SCAN+rVV10": -0.35}]}]}